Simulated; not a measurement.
{"formula": "RbFe(SO4)2", "space_group": "C2/m", "property": "orbital make-up of the electronic states", "method": {"name": "r²SCAN+U (U = 2.5 eV on Fe), with Löwdin's projections of the states", "program": "our DFT code", "known_error": "In our tests on eleven compounds of Cr to Ni, VASP's U, which acts on other orbitals than our DFT code's, gave the d states 1 to 9 points more of the valence edge, in one made the lowest empty state another band's, and moved the d states' centre up by up to 0.4 eV and the anion's p down by up to 0.6 in the five where those were compared, while another choice of orbitals often changes a share by 10 to 60% of itself."}, "notes": ["Our DFT code projects the states on free atoms' orbitals, made orthogonal by Löwdin's method, and our own script averages over energy, so counts and shares are approximate.", "A shell's centre is the mean energy of the middle 80% of its filled states, over all its element's atoms, and its marks are the means around their 10% and 90% points. Its count includes its share of the bonds, so a formally empty shell has one too.", "What a shell has below the lowest energy that is counted, as in the 2s bands of N, O and F, is left out, so its count can be short.", "Energies are from the valence-band top, and states are counted down to −12 eV, or −17 for Rb 4p. A shell may have gaps between its marks, so its centre is a mean and needn't be a level. Weight in a distant band can pull a mark far out, and the centre too.", "The U lowers the filled states of the shell that it acts on and raises the empty ones, so these figures depend on its size.", "The shares of the highest filled and the lowest empty state are means over any states that are degenerate with them. Those within 0.3 eV can differ, since a flatter band nearby can outweigh that state.", "The rest of the states lies in shells that aren't named, such as most elements' outer s, or in no orbital, as between the atoms. Most metals' empty p shells aren't projected on, so their neighbours' counts and shares take in part of that weight.", "These states are calculated without spin–orbit coupling, which would split Rb 4p.", "The remaining notes are on the crystal's structure and ground state.", "In our tests on oxides, the gap in r²SCAN with a U missed measured ones by 0.5 eV on average, and was about as often too wide as too narrow.", "r²SCAN+U can choose the wrong magnetic order, or give one to a crystal that really has none."], "structure": {"cell": {"a": 8.207, "b": 5.2, "c": 8.224, "beta": 95.89}, "sites": [["Rb", "2a", 0, 0, 0], ["Fe", "2c", 0, 0, 0.5], ["S", "4i", 0.3735, 0, 0.6933], ["O", "4i", 0.2391, 0, 0.559], ["O", "4i", 0.3178, 0, 0.8548], ["O", "8j", 0.0228, 0.2682, 0.326]], "relaxed_in": "r²SCAN+U (U = 2.5 eV on Fe)", "starting_structure": "a calculated one from the Alexandria database"}, "values": {"filled_shells": {"Rb 4p": {"electrons_per_atom": 6.0, "centre_eV": -7.88, "lower_mark_eV": -8.0, "upper_mark_eV": -7.5}, "Fe 3d": {"electrons_per_atom": 5.6, "centre_eV": -5.89, "lower_mark_eV": -8.2, "upper_mark_eV": -2.1}, "S 3p": {"electrons_per_atom": 1.2, "centre_eV": -6.09, "lower_mark_eV": -7.7, "upper_mark_eV": -3.2}, "O 2p": {"electrons_per_atom": 4.9, "centre_eV": -2.89, "lower_mark_eV": -7.4, "upper_mark_eV": -0.4}}, "shares_within_0.3_eV_of_the_valence_band_top_percent": {"O 2p": 96, "Fe 3d": 3, "the rest": 1}, "shares_within_0.3_eV_of_the_conduction_band_bottom_percent": {"Fe 3d": 90, "O 2p": 9, "S 3p": 1, "the rest": 1}, "shares_of_the_highest_filled_state_percent": {"O 2p": 96, "Fe 3d": 3, "the rest": 1}, "shares_of_the_lowest_empty_state_percent": {"Fe 3d": 92, "O 2p": 5, "S 3p": 1, "the rest": 1}}, "ground_state": {"method": "r²SCAN+U", "program": "our DFT code", "energy_above_hull_meV_per_atom": 0, "magnetic_order": "antiferromagnetic"}, "notes_on_the_results": {"notes": ["The highest energy at which Rb 4p holds most of the states is −7.75 eV, with no empty range between that and the next filled states."]}, "run_times": {"this_property": ["Our DFT code, r²SCAN+U single point with density of states (24 atoms, 72 k-points, 588-point k-mesh for the density of states, spin-polarised): 2.9 min on 16 vCPUs (Intel Xeon)."]}}